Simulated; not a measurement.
{"formula": "K2AcBiTe4", "space_group": "P2/m", "property": "refractive index and optical absorption", "method": {"name": "r²SCAN with spin–orbit coupling, by independent particles, with the shift that would give HSE06's gap without the coupling, and without excitons, local fields or phonons", "program": "dft", "known_error": "In our tests it missed 15 measured gaps of compounds of Tl, Pb or Bi by 0.4 eV on average, mostly too low, and eight refractive indices were 4% too high."}, "notes": ["Each transition is smeared by 0.1 eV, which limits how well an onset is placed.", "The remaining notes are on the crystal's structure and ground state.", "Without spin–orbit coupling, the gap in r²SCAN+rVV10 of a compound of Pb, Bi or Po can be far wider than the real one, as it is in PbTe and Bi₂Te₃.", "With spin–orbit coupling a gap in r²SCAN+rVV10 is usually too narrow, so it needn't be nearer the real one than the gap without."], "values": {"refractive_index_at_long_wavelengths": 2.88, "electronic_permittivity": 8.32, "refractive_index_at_589_nm": 3.81, "refractive_index_at_589_nm_by_polarisation": {"at 8° from c": 3.33, "along b": 4.27, "nearly perpendicular to the bc plane": 3.94}, "birefringence_at_long_wavelengths": 0.353, "birefringence_at_589_nm": 0.942, "abbe_number": null, "onset_of_direct_absorption_at_1_per_μm_eV": 1.67, "onset_above_band_gap_eV": 0.3, "onset_of_direct_absorption_at_10_per_μm_eV": 1.94, "direct_absorption_at_589_nm_per_μm": 20, "efficiency_of_an_ideal_solar_cell_0.5_μm_thick_by_direct_absorption_percent": 23.8}, "structure": {"cell": {"a": 8.109, "b": 4.684, "c": 8.584, "beta": 108.4}, "sites": [["K", "1a", 0, 0, 0], ["K", "1e", 0.5, 0.5, 0], ["Bi", "1f", 0, 0.5, 0.5], ["Ac", "1g", 0.5, 0, 0.5], ["Te", "2m", 0.2271, 0, 0.7181], ["Te", "2n", 0.2461, 0.5, 0.2747]], "relaxed_in": "r²SCAN+rVV10", "starting_structure": "a calculated one from the Alexandria database"}, "ground_state": {"method": "r²SCAN+rVV10", "program": "dft", "energy_above_hull_meV_per_atom": 19, "magnetic_order": "none"}, "notes_on_the_results": {"notes": ["Every transition is moved up by 0.30 eV, which without the coupling would make the least direct gap 2.17 eV, as in HSE06. The coupling narrows r²SCAN's least direct gap by 0.64 eV, to 1.23 eV, which the shift makes 1.53 eV. It narrows r²SCAN's band gap by 0.67 eV, and the same change turns the 2.04 eV in HSE06 into 1.37 eV.", "Some polarisation reaches 1 per μm at 1.61 eV, and at 1.76 eV all of them do, a spread of 0.15 eV. The first polarisation lies along b and the last at 46° from a, 90° apart.", "Up to 9 eV, the mean ε₂, smoothed by 0.1 eV, has peaks of 10 at 2.5 eV, 11 at 3.9 eV and 6.5 at 6.5 eV.", "Light of 589 nm lies above the direct gap, so the index there is the real part of a complex one, which we haven't tested and which can change fast with the wavelength. The mean index doesn't rise from 656 nm to 486, where it is 3.85 and 3.08, so it has no Abbe number.", "Sunlight (AM1.5G) offers 34.1 mA/cm² above the band gap of 1.37 eV, of which a film 500 nm thick on a mirror, with no reflection at its front, absorbs 24.3 by direct transitions. With only the radiative loss of a perfect absorber with that gap, a film's efficiency would be 23.8%.", "Without the coupling, by the same functional and shift, absorption would reach 1 per μm at 2.32 eV, which is 0.28 eV above its band gap of 2.04 eV; the spread between polarisations would be 0.31 eV; the index at 589 nm would be 3.31; a film's efficiency would be 14.6%."]}, "run_times": {"this_property": ["r²SCAN single point, 2 runs (8 atoms): 12 s (32 k-points) and 28 s (120 k-points) on 4 vCPUs (Intel Xeon).", "r²SCAN single point with band energies (8 atoms, 32 k-points, bands at 89 k-points): 17 s on 16 vCPUs (Intel Xeon).", "r²SCAN single point with band energies (8 atoms, 32 k-points, bands at 37 k-points): 23 s on 4 vCPUs (Intel Xeon).", "HSE06 single point with band energies (8 atoms, 45 k-points, bands at 9 k-points): 22 s on 32 vCPUs (Intel Xeon).", "r²SCAN+SOC single point with band energies (8 atoms, 32 k-points, with a search for the band edges over many further k-points): 3.0 min on 16 vCPUs (Intel Xeon).", "r²SCAN+SOC single point with independent-particle optics (8 atoms, 48 k-points, 1,296-point k-mesh for the optics, 130 empty bands): 26 min on 32 vCPUs (Intel Xeon).", "r²SCAN single point with independent-particle optics (8 atoms, 48 k-points, 1,296-point k-mesh for the optics, 65 empty bands): 2.5 min on 16 vCPUs (Intel Xeon).", "r²SCAN single point with independent-particle optics (8 atoms, 54 k-points, 65 empty bands, k·p interpolation between the k-points): 15 min on 4 vCPUs (Intel Xeon).", "Together these used 17 vCPU-hours."]}}